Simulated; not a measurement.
{"formula": "C13H13NOS", "space_group": "Pc", "property": "spin–orbit splittings at the band edges", "method": {"name": "r²SCAN with spin–orbit coupling", "program": "dft", "known_error": "In our tests on 11 semiconductors with no atom heavier than tellurium, r²SCAN's split-off energies were typically 5% under the measured ones (in Carrier and Wei, arXiv:cond-mat/0403409), while its gaps are usually too narrow, and its spin splittings have had only one test against measurement (Sakano et al., arXiv:1205.3005)."}, "notes": ["The bands, and so the gap, were made self-consistent with spin–orbit coupling, with no atom moved.", "Coordinates of k are in the reciprocal axes of the conventional cell.", "The remaining notes are on the crystal's structure and ground state.", "In a crystal of molecules, the gap in r²SCAN+rVV10 was typically 35 to 45% narrower than by G₀W₀ in our tests."], "structure": {"cell": {"a": 13.674, "b": 5.119, "c": 8.066, "beta": 106.2}, "sites": [["C", "2a", 0, 0.03, 0], ["C", "2a", 0.0038, 0.4126, 0.8306], ["C", "2a", 0.1026, 0.0599, 0.0842], ["C", "2a", 0.1067, 0.4437, 0.9135], ["C", "2a", 0.1568, 0.2673, 0.0407], ["C", "2a", 0.4378, 0.1964, 0.5996], ["C", "2a", 0.4874, 0.4152, 0.559], ["C", "2a", 0.4893, 0.0295, 0.732], ["C", "2a", 0.5879, 0.4641, 0.6502], ["C", "2a", 0.5896, 0.0798, 0.8223], ["C", "2a", 0.6401, 0.2976, 0.7822], ["C", "2a", 0.8384, 0.1685, 0.7846], ["C", "2a", 0.9493, 0.2037, 0.8717], ["H", "2a", 0.1406, 0.0794, 0.6827], ["H", "2a", 0.148, 0.392, 0.3813], ["H", "2a", 0.2828, 0.2513, 0.2481], ["H", "2a", 0.2902, 0.466, 0.0968], ["H", "2a", 0.3149, -0.0173, 0.5471], ["H", "2a", 0.4477, 0.4534, 0.9564], ["H", "2a", 0.4516, 0.1414, 0.2634], ["H", "2a", 0.6264, 0.3655, 0.1197], ["H", "2a", 0.6289, 0.0516, 0.4251], ["H", "2a", 0.8151, 0.035, 0.2886], ["H", "2a", 0.8178, 0.2361, 0.651], ["H", "2a", 0.9588, 0.134, 0.5326], ["H", "2a", 0.9658, 0.4471, 0.2326], ["O", "2a", 0.3392, 0.1523, 0.5085], ["N", "2a", 0.2629, 0.2886, 0.1189], ["S", "2a", 0.767, 0.3671, 0.9015]], "relaxed_in": "r²SCAN+rVV10", "starting_structure": "a measured one from the Crystallography Open Database"}, "values": {"r²SCAN_gap_without_the_coupling_eV": 3.39, "r²SCAN_gap_with_the_coupling_eV": 3.39, "valence_top_at": "zone-boundary point k = (0, 0.5, 0)", "conduction_bottom_at": "Γ", "valence_spin_splitting_meV": 0, "valence_spin_splitting_coefficient_α_eV_Å": "under 0.05", "conduction_spin_splitting_meV": 0, "conduction_spin_splitting_coefficient_α_eV_Å": "under 0.05"}, "ground_state": {"method": "r²SCAN+rVV10", "program": "dft", "energy_above_hull_meV_per_atom": 157, "magnetic_order": "none"}, "notes_on_the_results": {"notes": ["Without the coupling, neither edge is a threefold level that lies clear of the other bands, so no split-off energy is given.", "Spins at the valence edge: the band's two branches lie within 1 meV of each other. Near the zone-boundary point k = (0, 0.5, 0) they have no splitting that is linear in k, or one with a coefficient under 0.05 eV Å. The fit gives about 0.020, which is too small to be resolved here.", "Spins at the conduction edge: the band's two branches lie within 1 meV of each other. Near Γ they have no splitting that is linear in k, or one with a coefficient under 0.05 eV Å."]}, "run_times": {"this_property": ["r²SCAN single point, 2 runs (58 atoms): 10 s (18 k-points) and 31 s (80 k-points) on 16 vCPUs (Intel Xeon).", "r²SCAN single point with band energies, 2 runs (58 atoms, 18 k-points): 15 s (bands at 21 k-points) and 38 s (bands at 54 k-points) on 16 vCPUs (Intel Xeon).", "r²SCAN+SOC single point with band energies (58 atoms, 18 k-points, with a search for the band edges over many further k-points): 2.4 min on 16 vCPUs (Intel Xeon).", "Together these used 64 vCPU-minutes."]}}